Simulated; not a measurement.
{"formula": "MnFeAl2", "space_group": "Pmmm", "property": "surface energy and work function", "of": {"face": "(0 1 0)", "termination": "half a plane of Al, with MnFe at 1.70 Å beneath it as cut"}, "method": {"name": "r²SCAN on a slab", "program": "dft", "known_error": "In our r²SCAN tests on four faces of Fe and Ni, work functions were 0.25 to 1.0 eV too low, and Fe's mean surface energy matched measurement; other magnets' are untested."}, "notes": ["The slab was started in the crystal's magnetic order, and no other was tried at the face.", "The surface stress is rough: in our test on one face of a metal, it went from 0.8 to 1.9 N/m with the mesh and the thickness.", "The moments are sizes, for each element's outermost atoms, however deep those lie. Each is within a sphere whose radius is about 0.4 of its atom's shortest bond, so a change in that bond at the face changes the value by that alone.", "The cut leaves half of one plane on each side, and a face that ends in a whole plane can have very different values.", "The slab is bare and stoichiometric. A learned potential (PET-OMat) chose its cut and starting positions, from which r²SCAN relaxed it. A reconstruction may have been missed, and no other thickness was tried.", "The remaining notes are on the crystal's structure and ground state.", "r²SCAN puts the magnetic metals Cr, Fe and Co too low in energy beside many of their compounds, so one that has been made can seem unstable, most of all where that element is among its competing phases.", "r²SCAN can give a metal moments that are too large, or that the real one lacks, and can choose the wrong order."], "caution": "The crystal's structure or ground state is in some doubt; see the notes after the results.", "structure": {"cell": {"a": 2.785, "b": 3.403, "c": 5.592}, "sites": [["Mn", "1a", 0, 0, 0], ["Fe", "1c", 0, 0, 0.5], ["Al", "2t", 0.5, 0.5, 0.2605]], "relaxed_in": "r²SCAN", "starting_structure": "a calculated one from the Alexandria database", "slab": {"atoms": 32, "thickness_A": 13.6, "surface_cell": {"a": 5.59, "b": 5.57, "gamma": 90.0}}}, "values": {"surface_energy_J_per_m2": 2.25, "work_function_eV": 4.16, "tensile_surface_stress_averaged_over_directions_N_per_m": 1.9, "outer_atoms_move_out_from_slab_middle_A": {"Al": -0.12}, "moment_within_spheres_of_topmost_atoms_μB": {"Mn": 3.78, "Fe": 2.24}, "their_moment_within_spheres_in_the_crystal_μB": {"Mn": 3.29, "Fe": 2.18}}, "ground_state": {"method": "r²SCAN", "program": "dft", "energy_above_hull_meV_per_atom": 29, "magnetic_order": "antiferromagnetic"}, "notes_on_the_results": {"notes": ["The cut breaks 25.7 Fe–Al (2.57 Å), 25.7 Mn–Al (2.64 Å) and 12.8 Al–Al (2.68 to 2.91 Å) bonds per nm², for the two new faces together.", "Another cut of this face gives 2.23 J/m², as the mean of its two sides.", "The remaining notes are on the crystal's structure and ground state.", "The crystal's relaxation began in space group P4/mmm with 4 atoms in the primitive cell, and didn't keep that symmetry.", "The crystal lies 29 meV per atom above another structure of this formula, one from our own calculations in space group I4/mmm.", "Against the structure on which the magnetic orders were first compared, the lowest one's relaxation strains the crystal by up to 11.0%."]}, "run_times": {"this_property": ["The learned potential PET-OMat, first guess at the structure, which DFT may not use (8 atoms): 11 s on 4 vCPUs (AMD EPYC).", "The learned potential PET-OMat, screening and relaxations of candidate slabs, 3 runs (at most 96 atoms): from 25 s (1 face) to 1.7 min (12 faces) on 16 vCPUs (AMD EPYC), summing to 2.8 min.", "r²SCAN relaxation in a fixed cell, 5 runs (spin-polarised, cell with vacuum): from 20 s (16 atoms, 77 k-points, 4 steps) to 59 s (32 atoms, 49 k-points, 7 steps) on 16 vCPUs (AMD EPYC), summing to 3.4 min.", "r²SCAN single point, 9 runs (spin-polarised): from 15 s (8 atoms, 2,000 k-points) to 59 s (32 atoms, 100 k-points, cell with vacuum) on 16 vCPUs (AMD EPYC), summing to 5.2 min.", "Together these used 3.1 vCPU-hours.", "These runs were for 5 cuts of its faces together."]}}